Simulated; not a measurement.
{"material": "amorphous La₄₉Zr₂₅Al₁₅Hf₁₁ oxynitride with 6% N", "family": "amorphous high-κ oxides", "design": {"base": "La", "second": "Hf", "second_percent": 11, "third": "Al", "third_percent": 15, "fourth": "Zr", "fourth_percent": 25, "nitrogen": 6}, "nominal_atomic_percent": {"Al": 5.7, "Hf": 4.18, "La": 18.62, "N": 3.72, "O": 58.27, "Zr": 9.5}, "method": "One cell of this glass, which learned potentials quenched from the melt and DFT then relaxed. One cell's values scatter about the glass's. Springs kept the hot anions from pairing. So fast a quench leaves more disorder than a real glass has, and the composition may really crystallise or unmix. VASP then calculated the cells in r²SCAN+rVV10 at one k-point, without spin. A cell counts as relaxed if no force is over 0.15 eV/Å. A learned potential proposes how the ions follow a strain or a field, and directions in which it slides are pinned. That can leave one cell's modulus a fifth too high. The moduli are Voigt's averages, an upper bound. Neighbours are counted within 1.32 times the cation's usual distance to its three nearest anions, and their means are over the cations. The mean bond length averages each kind of bond's median. The formation energy is from the elements' crystals and molecules, whose runs had their own cutoff and k-meshes, with no correction. The electrons' responses are plain r²SCAN's. The spectrum is of independent electrons on a finer mesh, with the empty bands raised by HSE06's shift. Tauc's line is fitted where α is 30,000 to 200,000 per cm, and no gap is given where it ends well below the cells' lowest transitions. The index is at 633 nm, from ε∞ in a finite field, with that spectrum's dispersion.", "check_against_measurements": {"summary": "Against measurements on dense films and bulk glasses of oxides and oxynitrides, this method's mean error, and its root-mean-square error in a change, were: density 1% low and 5% (45 cases); Young's modulus 18% low and 21% (29 cases); index 1% high and 3% (34 cases); dielectric constant κ 3% low and 37% (76 cases); Tauc gap 13% low and 23% (31 cases, and 1 with no value). Over amorphous materials of all sorts, they were 1% high and 2% for 50 bond lengths, and 1% high and 13% for 53 coordination numbers. No formation energy or thermal conductivity was compared.", "properties": {"density": {"bar": "met", "least_change_taken_as_resolved": "12%"}, "Young's modulus": {"bar": "missed, with an error in a change of 21% (23% among films), against a bar of 11% and 64% for predicting no change", "least_change_taken_as_resolved": "26%"}, "refractive index": {"bar": "missed, with an error in a change of 4.1% among films, against a bar of 3.5% and 19% for predicting no change", "least_change_taken_as_resolved": "7%"}, "dielectric constant κ": {"bar": "missed, with an error in a change of 37% (45% among films), against a bar of 15% and 90% for predicting no change", "least_change_taken_as_resolved": "57%"}, "Tauc gap": {"bar": "missed, with an error in a change of 23%, against a bar of 9% and 39% for predicting no change", "least_change_taken_as_resolved": "26%"}, "mean bond length": {"bar": "missed, with an error in a change of 2.7% among films, against a bar of 2% and 22% for predicting no change", "least_change_taken_as_resolved": "4%"}, "mean coordination number": {"bar": "missed, with an error in a change of 13% (15% among films), against a bar of 10% and 69% for predicting no change", "least_change_taken_as_resolved": "17%"}}}, "known_limit": "In the comparison with measurements, five of nine films with much La or Zr had a calculated κ of 1.6 to 1.8 times the measured one, though two of LaLuO₃ had a third too little. So a rise in κ that comes from adding either may not be real.", "atoms_in_the_cell": {"Al": 5, "Hf": 4, "La": 19, "N": 4, "O": 58, "Zr": 10}, "density_g_per_cm3": 6.033, "youngs_modulus_gpa": 101.223, "mean_coordination": 6.053, "mean_bond_length_angstrom": 2.282, "formation_energy_ev_per_atom": -3.519, "bulk_modulus_gpa": 101.535, "shear_modulus_gpa": 37.944, "failures": [], "structure_from_the_learned_potential": {"cubic_cell_side_angstrom": 11.407, "positions_angstrom": {"Al": [[7.859, 3.546, 2.7], [4.66, 7.229, 0.269], [5.804, 5.862, 3.006], [3.032, 5.27, 2.421], [0.637, 5.211, 0.219]], "Hf": [[9.372, 2.84, 0.107], [6.48, 1.668, 10.15], [0.533, 5.153, 4.645], [3.519, 5.276, 5.838]], "La": [[10.58, 4.926, 8.116], [0.594, 1.994, 2.244], [6.836, 4.488, 6.364], [9.819, 1.165, 8.126], [3.61, 4.923, 9.654], [1.338, 7.914, 6.534], [4.649, 2.336, 3.474], [7.212, 0.612, 5.776], [4.751, 10.48, 8.448], [0.995, 7.88, 2.456], [10.44, 10.392, 4.86], [6.151, 9.43, 2.723], [1.118, 8.31, 10.173], [3.207, 10.553, 4.762], [8.932, 6.836, 4.553], [9.582, 8.664, 8.11], [7.423, 9.938, 10.701], [9.045, 6.991, 0.85], [3.368, 11.123, 0.474]], "N": [[0.27, 3.235, 4.258], [4.642, 4.552, 7.49], [5.746, 5.995, 10.733], [8.156, 7.733, 10.192]], "O": [[10.174, 9.597, 10.452], [7.128, 7.011, 2.773], [1.334, 9.152, 4.432], [8.216, 4.398, 4.238], [9.007, 10.67, 6.921], [2.739, 2.778, 8.938], [3.185, 3.563, 2.397], [5.955, 8.424, 8.303], [3.201, 7.238, 10.677], [2.038, 1.061, 3.995], [7.809, 10.651, 3.881], [10.563, 0.012, 2.7], [4.472, 11.26, 2.695], [9.381, 1.156, 4.731], [10.27, 8.216, 5.868], [2.92, 9.647, 7.006], [11.09, 2.783, 6.784], [8.334, 10.477, 1.243], [1.488, 5.502, 6.442], [2.953, 3.275, 5.658], [7.961, 0.469, 9.493], [8.449, 4.572, 1.074], [5.371, 8.815, 0.559], [5.509, 2.337, 5.733], [0.456, 0.212, 6.298], [5.097, 3.109, 10.838], [8.371, 2.721, 6.696], [0.551, 0.931, 9.097], [1.279, 4.694, 10.057], [2.945, 0.872, 6.812], [5.563, 1.404, 8.328], [7.575, 1.832, 0.713], [6.206, 4.251, 2.264], [10.205, 5.181, 5.764], [3.736, 7.131, 6.563], [11.342, 7.042, 8.453], [5.549, 10.304, 6.22], [1.172, 9.759, 0.823], [10.333, 1.053, 0.326], [5.111, 5.251, 4.527], [10.394, 3.03, 9.686], [1.975, 1.557, 0.276], [2.73, 10.443, 9.668], [11.329, 3.65, 0.615], [0.401, 9.509, 8.124], [9.442, 2.65, 2.436], [7.717, 3.416, 10.161], [10.937, 6.294, 3.353], [4.431, 6.332, 1.912], [2.392, 5.878, 3.987], [11.141, 6.695, 0.047], [6.957, 7.08, 5.873], [7.087, 1.974, 3.405], [4.703, 8.621, 4.272], [5.42, 0.008, 10.705], [10.253, 8.671, 2.052], [1.793, 5.789, 1.355], [8.209, 5.731, 8.013]], "Zr": [[1.075, 2.532, 10.178], [6.498, 4.312, 0.165], [4.152, 2.501, 7.319], [9.697, 3.078, 5.104], [6.878, 6.767, 9.115], [10.561, 10.387, 0.828], [8.533, 0.728, 2.55], [5.383, 8.215, 6.132], [1.322, 2.013, 5.662], [1.618, 11.051, 7.974]]}}, "structure_relaxed_by_dft": {"cubic_cell_side_angstrom": 11.401, "positions_angstrom": {"Al": [[7.846, 3.555, 2.683], [4.641, 7.234, 0.265], [5.803, 5.868, 3.0], [3.037, 5.273, 2.416], [0.633, 5.194, 0.219]], "Hf": [[9.37, 2.845, 0.103], [6.477, 1.69, 10.144], [0.545, 5.136, 4.648], [3.525, 5.288, 5.833]], "La": [[10.587, 4.909, 8.094], [0.609, 1.981, 2.246], [6.854, 4.48, 6.368], [9.821, 1.17, 8.099], [3.609, 4.922, 9.655], [1.325, 7.918, 6.522], [4.648, 2.318, 3.471], [7.205, 0.609, 5.772], [4.746, 10.516, 8.424], [1.001, 7.858, 2.451], [10.436, 10.375, 4.853], [6.156, 9.426, 2.728], [1.088, 8.296, 10.17], [3.213, 10.541, 4.765], [8.94, 6.824, 4.529], [9.557, 8.642, 8.086], [7.413, 9.951, 10.684], [9.024, 7.027, 0.835], [3.378, 11.072, 0.477]], "N": [[0.282, 3.221, 4.247], [4.66, 4.559, 7.495], [5.733, 6.013, 10.714], [8.129, 7.738, 10.157]], "O": [[10.158, 9.543, 10.485], [7.128, 7.019, 2.763], [1.344, 9.125, 4.414], [8.19, 4.405, 4.228], [8.987, 10.655, 6.928], [2.744, 2.758, 8.936], [3.188, 3.566, 2.413], [5.95, 8.46, 8.295], [3.173, 7.237, 10.678], [2.07, 1.072, 3.995], [7.803, 10.649, 3.867], [10.571, 0.012, 2.712], [4.478, 11.241, 2.7], [9.386, 1.134, 4.736], [10.262, 8.194, 5.85], [2.909, 9.635, 7.005], [11.104, 2.789, 6.774], [8.319, 10.458, 1.244], [1.491, 5.511, 6.438], [2.952, 3.29, 5.679], [7.965, 0.496, 9.496], [8.455, 4.574, 1.084], [5.324, 8.832, 0.569], [5.499, 2.323, 5.721], [0.464, 0.2, 6.289], [5.09, 3.143, 10.811], [8.384, 2.726, 6.667], [0.538, 0.916, 9.103], [1.278, 4.683, 10.051], [2.953, 0.862, 6.828], [5.583, 1.419, 8.318], [7.577, 1.852, 0.734], [6.197, 4.258, 2.258], [10.2, 5.153, 5.734], [3.736, 7.126, 6.584], [11.333, 7.032, 8.442], [5.531, 10.316, 6.184], [1.165, 9.729, 0.829], [10.284, 1.039, 0.367], [5.115, 5.272, 4.527], [10.383, 3.021, 9.684], [1.975, 1.528, 0.281], [2.731, 10.43, 9.659], [11.328, 3.629, 0.613], [0.377, 9.509, 8.124], [9.443, 2.667, 2.492], [7.714, 3.427, 10.174], [10.949, 6.279, 3.361], [4.431, 6.332, 1.9], [2.404, 5.875, 3.983], [11.111, 6.664, 0.054], [6.971, 7.101, 5.894], [7.088, 1.982, 3.402], [4.696, 8.599, 4.266], [5.426, 0.028, 10.695], [10.238, 8.665, 2.097], [1.796, 5.779, 1.347], [8.215, 5.714, 8.009]], "Zr": [[1.09, 2.511, 10.176], [6.491, 4.336, 0.164], [4.157, 2.512, 7.315], [9.682, 3.07, 5.039], [6.856, 6.774, 9.081], [10.55, 10.37, 0.851], [8.54, 0.735, 2.548], [5.373, 8.218, 6.132], [1.332, 2.012, 5.663], [1.614, 11.039, 7.977]]}}, "run_times": ["melt and quench on the learned potential PET-MAD-S 1.6 (with VASP's single points, to correct its pressure), 6 runs (100 atoms): 9,451 to 19,685 s each on 4 vCPUs (AMD EPYC).", "r²SCAN+rVV10 relaxation in VASP, 6 runs (100 atoms): 390 to 3,432 s each on 16 vCPUs (AMD EPYC, Intel Xeon).", "r²SCAN response to a field in VASP, 4 runs (100 atoms): 1,860 to 4,027 s each on 16 vCPUs (AMD EPYC, Intel Xeon).", "r²SCAN+rVV10 force constants in VASP, 4 runs (100 atoms): 1,189 to 1,345 s each on 16 vCPUs (AMD EPYC, Intel Xeon).", "r²SCAN+rVV10 elastic constants in VASP, 6 runs (100 atoms): 1,426 to 3,637 s each on 16 vCPUs (AMD EPYC, Intel Xeon).", "HSE06 levels in VASP, 4 runs (100 atoms): 374 to 564 s each on 16 vCPUs (AMD EPYC, Intel Xeon).", "r²SCAN optical spectrum in VASP, 4 runs (100 atoms): 918 to 1,509 s each on 16 vCPUs (AMD EPYC, Intel Xeon)."]}